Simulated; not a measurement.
{"formula": "KNaMoO2F4", "space_group": "P4/nmm", "property": "effective masses", "method": {"name": "r²SCAN without spin–orbit coupling or phonons, as the bare bands' conductivity masses, averaged over each edge's carriers at 300 K", "program": "The DFT code and BoltzTraP2 26.3.1"}, "notes": ["A carrier's mass is the harmonic mean over directions.", "The distance to the next band is the least at one k-point, among the states within 0.1 eV of the edge.", "Values are capped at 50 mₑ. A heavier mass is only rough, and the interpolation's noise can make it far too light.", "The remaining notes are on the crystal's structure and ground state.", "The gap in r²SCAN is typically 20 to 30% too narrow, by our tests."], "caution": "Some of these results are doubtful; see the notes after them.", "structure": {"origin_choice": 2, "cell": {"a": 5.953, "c": 8.307}, "sites": [["K", "2a", 0.75, 0.25, 0], ["Na", "2c", 0.25, 0.25, 0.2755], ["Mo", "2c", 0.25, 0.25, 0.7593], ["O", "2c", 0.25, 0.25, 0.5489], ["O", "2c", 0.25, 0.25, 0.9789], ["F", "8j", 0.0206, 0.0206, 0.7673]], "relaxed_in": "r²SCAN", "starting_structure": "a calculated one from the Materials Project"}, "values": {"electron_mass_mₑ": 12, "electron_masses_by_direction_mₑ": {"in the ab plane": 8.2, "along c": "over 50"}, "electron_density_of_states_mass_mₑ": 14, "effective_density_of_conduction_states_at_300_K_per_cm3": 1.4e+21, "conduction_bottom_at": "Z", "distance_to_the_next_conduction_band_eV": 0.0, "hole_mass_mₑ": 7.1, "hole_masses_by_direction_mₑ": {"in the ab plane": 33, "along c": 2.8}, "hole_density_of_states_mass_mₑ": 11, "effective_density_of_valence_states_at_300_K_per_cm3": 9.3e+20, "valence_top_at": "Γ", "distance_to_the_next_valence_band_eV": 0.0}, "ground_state": {"method": "r²SCAN", "program": "dft", "energy_above_hull_meV_per_atom": 158, "magnetic_order": "none"}, "notes_on_the_results": {"notes": ["The conduction band comes within 0.02 eV of its bottom at Γ too.", "Electrons, whose edge lies at Z: 8.20 mₑ in the ab plane and 5000 along c, with a harmonic mean of 12.3. Their band comes within 0.02 eV of that edge at Γ, where the gap counts as direct. Their density-of-states mass, with all bands and valleys, is 14.3 mₑ. At the edge's own wavevector, the next band lies 0.01 eV higher. Among the states within 0.1 eV of the edge, that vertical distance falls to zero.", "The gap of these bands, 1.97 eV, is well under HSE06's with spin–orbit coupling, 3.35, so their edges may be other states than the real ones, or have other shapes."], "on_the_method": {"known_error": "We have no test on bands as narrow as its electrons' and holes', whose masses depend strongly on the functional, and whose real carriers often hop as small polarons."}}, "run_times": {"this_property": ["r²SCAN single point with band energies (18 atoms, 36 k-points, bands at 30 k-points): 15 s on 4 vCPUs (AMD EPYC).", "r²SCAN single point with band energies, 3 runs (18 atoms, 36 k-points): from 12 s (bands at 160 k-points) to 20 s (bands at 320 k-points) on 16 vCPUs (AMD EPYC), summing to 50 s.", "BoltzTraP2, band interpolation and Boltzmann transport (18 atoms, 8 bands, 154 irreducible k-points): 4 s on 4 vCPUs (AMD EPYC).", "Together these used 15 vCPU-minutes."]}}